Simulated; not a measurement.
{"formula": "Ti2Co2Au", "space_group": "P4/mbm", "property": "magnetocrystalline anisotropy and orbital moments", "method": {"name": "r²SCAN with spin–orbit coupling, in the projected form, by second variation, summed by tetrahedra, without the spins' canting", "program": "dft", "known_error": "On 20 ferromagnetic metals in our tests, given their measured structures and orders, it had the measured easy direction for 16 and the anisotropy constant within a factor of two for 10, but another order can reverse its sign. r²SCAN has no unique form for spins that can tilt. On 60 random magnets with small cells, in the DFT code but with smearing, older PAW data and coarser k-meshes, the spin–orbit part in its multicollinear form, which we trust less, differed from the projected form's by a median of 21%, and had the other sign for 6."}, "notes": ["With so heavy an element, second variation can be a third off a self-consistent result.", "The anisotropy is for 0 K, and includes the dipolar energy. We haven't tested the orbital moments against measurements.", "The remaining notes are on the crystal's structure and ground state.", "r²SCAN puts the magnetic metals Cr, Fe and Co too low in energy beside many of their compounds, so one that has been made can seem unstable, most of all where that element is among its competing phases.", "r²SCAN can give a metal moments that are too large, or that the real one lacks, and can choose the wrong order."], "structure": {"cell": {"a": 6.86, "c": 2.92}, "sites": [["Ti", "4g", 0.1636, 0.6636, 0], ["Co", "4h", 0.3679, 0.8679, 0.5], ["Au", "2b", 0, 0, 0.5]], "relaxed_in": "r²SCAN", "starting_structure": "a calculated one from the Open Quantum Materials Database"}, "values": {"anisotropy_constant_MJ_per_m3": 3.09, "anisotropy_energy_meV_per_magnetic_atom": 0.66, "easy_axis": "c", "direction_is_clear_of_the_k_point_error": true, "orbital_moments_μB": {"spins along c": {"Ti": -0.011, "Co": 0.038}, "spins along a": {"Ti": -0.003, "Co": 0.026}}}, "ground_state": {"method": "r²SCAN", "program": "dft", "energy_above_hull_meV_per_atom": 83, "magnetic_order": "antiferromagnetic"}, "notes_on_the_results": {"notes": ["In the calculated order, spins are parallel out to 2.92 Å, and opposed in all of the Co–Co pairs at 3.79 Å and in none at 3.89 Å. The real crystal's pattern can be another.", "Spin–orbit coupling is added to the collinear state by second variation. In r²SCAN the spin moments within atomic spheres are Ti ±0.08, Co ±0.75 μB.", "The easy axis is c. Spins at right angles to it, along a, cost 0.66 meV per magnetic atom more, so K = 3.09 MJ/m³, to within about 0.13 from the k-points and how they are summed.", "In meV per magnetic atom, the energy along a less that along c is made of +0.64 from spin–orbit coupling in second variation with smearing, +0.02 from removing the smearing and +0.00 from the dipolar fields between the atoms (without a sample's shape). Half the change in each element's spin–orbit energy is Ti −0.01, Co +0.15, Au +0.52. That splits what two elements cause together equally between them, and would add up to the first part if second order were exact.", "Orbital moments are means over a site's atoms, projected on orthogonalised (Löwdin) atomic orbitals, in second variation, and positive where parallel to the atom's spin.", "The dipolar part is summed over the spin density of the run without spin–orbit coupling. It leaves out each atom's field on itself, taking an atom to be all the points that lie nearest to it.", "In its projected form, r²SCAN sees the spin density only along the direction that is being tested, so a tilt of the spins away from that direction has no exchange field. Symmetry lets the spins cant when they lie along some of these directions. The projected form leaves out the energy of that canting, which can exceed the whole anisotropy, and reverse its sign.", "The finest k-mesh has 2,048 points. The directions' energies are summed on it by tetrahedra, which have no smearing but converge more slowly with the k-mesh. The density, the spin and orbital moments and the elements' shares have a Gaussian smearing of 0.1 eV. The PAW data and the cutoff, of 561 eV, are the defaults of the DFT code."]}, "run_times": {"this_property": ["r²SCAN single point (10 atoms, 256 k-points, spin-polarised): 24 s on 4 vCPUs (Intel Xeon).", "NumPy and SciPy, dipolar sum over the spin density: 4 s on 4 vCPUs (Intel Xeon).", "r²SCAN single point with force-theorem magnetic anisotropy, continued from the converged state (10 atoms, 256 k-points, 2,048-point k-mesh for the non-self-consistent bands, spin-polarised): 3.9 min on 4 vCPUs (Intel Xeon).", "Together these used 17 vCPU-minutes."]}}